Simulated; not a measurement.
{"material": "amorphous Si₆₀B₄₀ oxynitride with 46% N", "nominal_atomic_percent": {"B": 16.24, "N": 27.33, "O": 32.08, "Si": 24.36}, "how_its_cells_were_made": "The learned potential PET-MAD-S 1.6 cooled 6 melts of about 99 atoms (starting temperature 3800 to 4200 K) at 110 K/ps, with its pressure corrected to DFT's, to 45% of their starting temperature, and then to 300 K in a few ps. VASP, in r²SCAN+rVV10 without spin, then relaxed each glass's atoms and volume at 0 K. Springs kept the hot anions from pairing. So fast a quench leaves more disorder than a real glass has, and the composition may really crystallise or unmix.", "caution": "Some of these results are doubtful; see the notes after them.", "cell": "Number 5 of 6. One cell's values scatter about the glass's.", "atoms_in_the_cell": {"B": 16, "N": 28, "O": 32, "Si": 25}, "structure": {"method": "A learned potential's quench, last relaxed in r²SCAN+rVV10 by our DFT code.", "cubic_cell_side_angstrom": 10.643, "positions_angstrom": {"B": [[9.83, 8.27, 1.1], [8.34, 5.79, 7.05], [3.45, 2.03, 4.5], [5.17, 2.12, 6.28], [1.74, 8.37, 5.6], [2.15, 0.29, 9.35], [4.21, 5.31, 1.89], [9.46, 6.68, 2.85], [7.27, 3.77, 3.74], [8.58, 5.9, 0.99], [2.66, 7.45, 9.72], [5.94, 0.36, 0.45], [3.66, 3.93, 5.9], [4.54, 6.73, 8.46], [8.25, 9.77, 6.44], [9.83, 0.95, 5.96]], "N": [[9.36, 10.26, 6.02], [7.46, 6.04, 0.11], [0.06, 3.08, 2.39], [2.17, 2.68, 4.3], [3.34, 3.12, 9.83], [2.62, 1.11, 8.23], [2.61, 2.7, 1.53], [6.15, 0.46, 9.5], [5.05, 2.48, 7.68], [2.9, 0.22, 10.59], [1.58, 7.52, 6.54], [6.05, 7.08, 5.17], [6.53, 4.91, 4.18], [6.68, 3.58, 9.6], [7.1, 9.29, 7.08], [8.37, 4.36, 7.06], [9.45, 6.96, 1.42], [5.35, 4.51, 1.29], [4.39, 2.82, 5.28], [8.64, 3.95, 4.14], [2.61, 3.5, 6.85], [0.6, 1.34, 6.26], [6.83, 2.59, 2.93], [5.11, 1.65, 0.84], [3.2, 6.46, 8.74], [1.15, 0.58, 2.85], [3.72, 0.66, 4.09], [0.75, 10.61, 9.02]], "O": [[5.03, 7.63, 7.58], [8.72, 10.39, 8.98], [10.35, 5.77, 3.34], [8.56, 6.44, 5.89], [7.78, 2.06, 8.13], [0.6, 5.42, 8.1], [4.85, 9.35, 5.49], [3.4, 8.12, 10.63], [3.08, 9.34, 2.29], [5.86, 1.03, 5.87], [9.32, 4.15, 9.51], [0.46, 2.71, 8.52], [4.02, 5.23, 5.64], [1.92, 9.2, 4.62], [1.04, 4.5, 10.48], [7.99, 6.56, 8.14], [10.08, 0.54, 0.62], [4.25, 5.91, 3.11], [8.64, 4.71, 1.67], [7.2, 0.48, 1.16], [5.22, 9.82, 0.82], [1.36, 7.66, 9.36], [8.94, 1.97, 5.77], [9.83, 8.7, 10.45], [10.23, 9.1, 2.15], [8.32, 7.09, 3.5], [0.11, 3.94, 5.7], [6.45, 10.57, 3.64], [8.99, 0.64, 3.04], [5.58, 6.18, 9.32], [3.09, 5.36, 1.12], [6.92, 8.54, 9.64]], "Si": [[5.09, 5.77, 4.52], [0.25, 4.2, 9.11], [7.42, 0.86, 2.71], [3.48, 1.79, 0.36], [10.28, 0.1, 2.18], [8.13, 3.58, 8.58], [5.24, 0.07, 4.7], [2.43, 10.27, 3.46], [5.74, 2.91, 1.71], [3.38, 2.63, 8.17], [10.01, 10.23, 9.94], [5.8, 8.33, 6.32], [1.61, 6.71, 7.98], [3.65, 9.53, 0.77], [6.27, 2.02, 8.81], [6.2, 4.92, 10.49], [0.94, 1.24, 7.9], [7.16, 7.0, 9.42], [9.75, 4.28, 2.86], [9.17, 3.57, 5.69], [7.19, 9.92, 8.8], [2.46, 4.02, 0.4], [1.42, 2.33, 2.76], [7.52, 6.31, 4.65], [1.33, 2.88, 5.78]]}}, "density": {"method": "The volume that VASP's r²SCAN+rVV10 gave after the learned potential's quench.", "known_error": "It was 4% from the measured density (root mean square) in 45 oxide glasses and dense films.", "g_per_cm3": 2.45}, "thermal_conductivity": {"method": "Calculated by the harmonic theory of Allen and Feldman, in r²SCAN+rVV10 without spin, by our plane-wave PAW DFT code. That relaxed the cell's atoms again at its volume, to 0.003 eV/Å, and found its force constants by perturbation theory, at 500 eV and Γ. They were interpolated to 4×4×4 wavevectors, with the long-ranged forces of the Born charges. A mode's diffusivity sums its couplings to the others by the heat flux, and we gave that sum's delta function a Gaussian's standard deviation of 1.9 meV, which is four spacings of the lower half of the modes. The modes have Bose–Einstein statistics, and the structure is frozen at every temperature. Anharmonicity, the long free paths of sound waves, any electrons' heat and a film's interfaces are left out.", "known_error": "It usually reads low, and it failed its check on films. For about 55 bulk oxide glasses at room temperature, it gave a median 0.8 of the measured value, and 0.65 to 1.1 for eight in ten. About a quarter of those were measured as diffusivities, which we multiplied by our own heat capacities. For 19 oxide and nitride films the median was 0.8 too, but that range was 0.5 to 1.6, and it predicted the changes between one laboratory's films no better than assuming none. In–Zn and In–Ga–Zn oxides read 0.45 to 0.75, and no oxide of Hf or Zr could be checked. Other temperatures are nearly unchecked, and the cold values can be much lower still, as Si₃N₄'s was at 100 K.", "at_300_k_w_per_m_k": 0.928, "along_x_y_and_z_at_300_k_w_per_m_k": [0.901, 0.852, 1.03], "by_temperature_w_per_m_k": {"100 K": 0.391, "150 K": 0.586, "200 K": 0.732, "250 K": 0.842, "300 K": 0.928, "400 K": 1.05, "500 K": 1.12, "600 K": 1.18}}, "dielectric_response": {"method": "Perturbation theory in r²SCAN+rVV10 by our DFT code, on a shifted 2×2×2 mesh, with the ions' part from the harmonic modes at Γ. One soft mode can dominate that part in a cell.", "known_error": "These weren't themselves checked against measurements. In 356 oxide cells both constants were a median 2% above those of a method in VASP, whose static constant erred by about 25% against measured oxides. That one was 1.6 to 1.8 times too high for five of nine films with much La or Zr, and only 0.4 to 0.6 of the four highest measured constants, those of Nb₂O₅, SrTa₂O₆, LaLuO₃ and a bismuth borate.", "electronic_dielectric_constant": 2.92, "static_dielectric_constant": 5.32, "mean_born_charges_e": {"B": 2.08, "N": -2.07, "O": -1.76, "Si": 3.23}}, "notes_on_the_results": {"caution": ["In this cell, as last relaxed in r²SCAN+rVV10 by our DFT code, boron has only two neighbours within 2 Å at 2 of 16 sites. The learned potential's fast quench often leaves such atoms, which a real glass needn't have. In r²SCAN+rVV10, cells with them typically have a harmonic mode at 1,800 to 2,100 cm⁻¹, which cells without them lack."]}, "run_times": ["r²SCAN+rVV10 relaxation, perturbation theory with a field and Allen–Feldman sums in our DFT code (101 atoms): 406 s on 16 vCPUs (AMD EPYC)."]}